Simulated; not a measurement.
{"material": "amorphous Hf₇₁La₂₃Al₆ oxynitride with 36% N", "family": "amorphous high-κ oxides", "design": {"base": "Hf", "second": "Al", "second_percent": 6, "third": "La", "third_percent": 23, "fourth": null, "fourth_percent": 0, "nitrogen": 36}, "nominal_atomic_percent": {"Al": 2.33, "Hf": 27.6, "La": 8.94, "N": 22.0, "O": 39.12}, "method": "One cell of this glass, which learned potentials quenched from the melt and DFT then relaxed. One cell's values scatter about the glass's. Springs kept the hot anions from pairing. So fast a quench leaves more disorder than a real glass has, and the composition may really crystallise or unmix. VASP then calculated the cells in r²SCAN+rVV10 at one k-point, without spin. A learned potential proposes how the ions follow a strain or a field, and directions in which it slides are pinned. That can leave one cell's modulus a fifth too high. The moduli are Voigt's averages, an upper bound. Neighbours are counted within 1.32 times the cation's usual distance to its three nearest anions, and their means are over the cations. The mean bond length averages each kind of bond's median. The formation energy is from the elements' crystals and molecules, with no correction. The electrons' responses are plain r²SCAN's. The spectrum is of independent electrons on a finer mesh, with the empty bands raised by HSE06's shift. Tauc's line is fitted where α is 30,000 to 200,000 per cm, and no gap is given where it ends well below the cells' lowest transitions. The index is at 633 nm, from ε∞ in a finite field, with that spectrum's dispersion.", "check_against_measurements": {"summary": "Against measurements on dense films and bulk glasses of oxides and oxynitrides, this method's mean error, and its root-mean-square error in a change, were: density 1% low and 5% (45 cases); Young's modulus 18% low and 21% (29 cases); index 1% high and 3% (34 cases); dielectric constant κ 3% low and 37% (76 cases); Tauc gap 13% low and 23% (31 cases, and 1 with no value). Over amorphous materials of all sorts, they were 1% high and 2% for 50 bond lengths, and 1% high and 13% for 53 coordination numbers. No formation energy or thermal conductivity was compared.", "properties": {"density": {"bar": "met", "least_change_taken_as_resolved": "12%"}, "Young's modulus": {"bar": "missed, with an error in a change of 21% (23% among films), against a bar of 11% and 64% for predicting no change", "least_change_taken_as_resolved": "26%"}, "refractive index": {"bar": "missed, with an error in a change of 4.1% among films, against a bar of 3.5% and 19% for predicting no change", "least_change_taken_as_resolved": "7%"}, "dielectric constant κ": {"bar": "missed, with an error in a change of 37% (45% among films), against a bar of 15% and 90% for predicting no change", "least_change_taken_as_resolved": "57%"}, "Tauc gap": {"bar": "missed, with an error in a change of 23%, against a bar of 9% and 39% for predicting no change", "least_change_taken_as_resolved": "26%"}, "mean bond length": {"bar": "missed, with an error in a change of 2.7% among films, against a bar of 2% and 22% for predicting no change", "least_change_taken_as_resolved": "4%"}, "mean coordination number": {"bar": "missed, with an error in a change of 13% (15% among films), against a bar of 10% and 69% for predicting no change", "least_change_taken_as_resolved": "17%"}}}, "atoms_in_the_cell": {"Al": 2, "Hf": 27, "La": 9, "N": 21, "O": 39}, "density_g_per_cm3": 8.587, "youngs_modulus_gpa": 143.586, "mean_coordination": 6.026, "mean_bond_length_angstrom": 2.231, "formation_energy_ev_per_atom": -2.986, "bulk_modulus_gpa": 123.209, "shear_modulus_gpa": 54.981, "failures": [], "structure_from_the_learned_potential": {"cubic_cell_side_angstrom": 11.086, "positions_angstrom": {"Al": [[3.969, 6.343, 0.905], [5.601, 10.004, 7.806]], "Hf": [[1.824, 0.811, 3.384], [7.735, 7.901, 5.478], [4.689, 1.885, 3.958], [10.148, 3.356, 2.779], [10.089, 0.805, 0.882], [11.071, 9.425, 10.455], [3.886, 6.744, 6.044], [7.462, 0.238, 5.678], [3.971, 1.216, 6.884], [9.114, 7.06, 9.208], [6.081, 8.488, 10.488], [7.37, 1.635, 2.407], [6.237, 6.505, 7.986], [9.889, 2.066, 5.637], [1.477, 8.867, 2.231], [10.231, 6.1, 4.122], [3.644, 4.277, 9.33], [1.784, 3.301, 1.341], [6.631, 2.624, 7.836], [2.213, 6.004, 3.412], [7.19, 0.636, 10.615], [2.545, 9.709, 5.652], [4.811, 3.436, 1.267], [0.001, 4.259, 8.875], [10.387, 9.866, 5.09], [8.753, 4.582, 6.507], [0.294, 7.411, 6.812]], "La": [[0.304, 0.558, 8.108], [1.836, 3.7, 5.914], [8.528, 8.89, 2.076], [4.93, 9.203, 3.094], [0.051, 6.104, 0.771], [3.711, 0.445, 0.011], [7.537, 4.659, 11.084], [2.84, 8.015, 9.34], [6.164, 5.459, 3.885]], "N": [[3.523, 5.285, 4.758], [7.91, 2.661, 6.156], [3.437, 8.253, 4.671], [1.029, 10.07, 3.973], [0.34, 7.295, 2.842], [5.896, 6.835, 5.991], [0.475, 1.834, 1.976], [10.525, 2.981, 7.455], [0.802, 4.553, 2.73], [7.19, 6.828, 9.98], [6.047, 3.194, 2.938], [9.51, 0.205, 6.327], [5.847, 1.533, 0.755], [9.981, 7.889, 5.381], [3.439, 0.338, 4.817], [8.242, 0.071, 1.301], [10.105, 0.161, 10.083], [8.287, 5.844, 5.031], [6.042, 0.76, 7.116], [5.938, 10.432, 9.684], [3.318, 2.158, 2.457]], "O": [[1.844, 4.552, 8.229], [9.556, 8.042, 10.994], [4.344, 7.942, 0.046], [8.898, 2.697, 1.223], [0.749, 1.808, 4.832], [6.332, 0.536, 3.889], [3.018, 5.841, 10.51], [3.219, 4.839, 1.79], [9.04, 1.804, 3.702], [6.466, 9.101, 1.237], [9.61, 5.29, 10.057], [1.771, 10.26, 9.768], [4.605, 2.76, 8.235], [0.681, 9.585, 6.652], [5.229, 8.266, 8.467], [4.343, 5.695, 7.999], [7.284, 4.687, 7.941], [6.731, 9.543, 6.392], [1.3, 8.102, 0.272], [3.138, 7.396, 2.186], [2.301, 7.612, 7.109], [3.8, 10.239, 7.325], [6.849, 7.832, 3.582], [8.09, 7.476, 7.536], [2.949, 10.397, 1.914], [10.948, 8.089, 8.781], [3.199, 2.777, 10.896], [2.16, 1.712, 7.473], [9.309, 5.243, 2.302], [10.247, 5.803, 7.632], [7.577, 2.257, 9.508], [5.576, 5.607, 1.481], [10.943, 10.04, 1.376], [0.881, 6.01, 5.314], [8.452, 9.829, 4.337], [4.206, 2.802, 5.605], [5.379, 4.165, 10.457], [10.166, 4.044, 4.816], [0.633, 3.855, 10.8]]}}, "structure_relaxed_by_dft": {"cubic_cell_side_angstrom": 11.084, "positions_angstrom": {"Al": [[3.951, 6.339, 0.905], [5.591, 10.016, 7.808]], "Hf": [[1.826, 0.8, 3.372], [7.731, 7.909, 5.486], [4.677, 1.887, 3.97], [10.145, 3.353, 2.789], [10.097, 0.813, 0.873], [0.01, 9.42, 10.458], [3.888, 6.726, 6.038], [7.455, 0.239, 5.681], [3.968, 1.207, 6.885], [9.111, 7.066, 9.217], [6.073, 8.493, 10.494], [7.371, 1.627, 2.413], [6.238, 6.507, 7.998], [9.883, 2.063, 5.64], [1.495, 8.86, 2.226], [10.24, 6.087, 4.12], [3.64, 4.274, 9.322], [1.791, 3.301, 1.345], [6.622, 2.635, 7.848], [2.23, 5.991, 3.416], [7.188, 0.637, 10.608], [2.545, 9.682, 5.659], [4.815, 3.447, 1.269], [11.08, 4.256, 8.877], [10.391, 9.859, 5.077], [8.746, 4.581, 6.519], [0.291, 7.403, 6.813]], "La": [[0.293, 0.541, 8.081], [1.83, 3.687, 5.925], [8.531, 8.898, 2.075], [4.954, 9.237, 3.124], [0.056, 6.112, 0.768], [3.688, 0.446, 11.074], [7.544, 4.597, 11.047], [2.85, 7.995, 9.324], [6.186, 5.458, 3.866]], "N": [[3.549, 5.26, 4.747], [7.879, 2.673, 6.151], [3.436, 8.238, 4.652], [1.051, 10.063, 3.98], [0.317, 7.316, 2.831], [5.902, 6.822, 5.99], [0.479, 1.843, 1.992], [10.517, 2.986, 7.447], [0.799, 4.554, 2.755], [7.195, 6.83, 9.988], [6.036, 3.177, 2.937], [9.5, 0.198, 6.325], [5.87, 1.573, 0.73], [9.981, 7.877, 5.382], [3.457, 0.319, 4.811], [8.247, 0.072, 1.293], [10.133, 0.154, 10.071], [8.296, 5.849, 5.034], [6.038, 0.76, 7.134], [5.888, 10.459, 9.695], [3.326, 2.159, 2.446]], "O": [[1.833, 4.556, 8.216], [9.558, 8.063, 10.997], [4.346, 7.913, 0.04], [8.893, 2.697, 1.24], [0.738, 1.806, 4.833], [6.322, 0.528, 3.886], [2.986, 5.831, 10.514], [3.205, 4.842, 1.793], [9.03, 1.795, 3.709], [6.449, 9.144, 1.236], [9.611, 5.298, 10.054], [1.803, 10.235, 9.77], [4.595, 2.782, 8.204], [0.659, 9.569, 6.633], [5.255, 8.285, 8.479], [4.323, 5.743, 8.016], [7.279, 4.684, 7.961], [6.705, 9.544, 6.388], [1.311, 8.091, 0.277], [3.13, 7.387, 2.179], [2.3, 7.64, 7.08], [3.796, 10.223, 7.313], [6.861, 7.831, 3.572], [8.094, 7.465, 7.53], [2.947, 10.408, 1.918], [10.975, 8.075, 8.791], [3.19, 2.792, 10.875], [2.164, 1.701, 7.509], [9.316, 5.246, 2.295], [10.246, 5.796, 7.633], [7.6, 2.269, 9.516], [5.56, 5.581, 1.462], [10.967, 10.061, 1.374], [0.89, 6.004, 5.311], [8.444, 9.82, 4.351], [4.156, 2.796, 5.612], [5.372, 4.174, 10.415], [10.146, 4.04, 4.822], [0.616, 3.848, 10.808]]}}, "run_times": ["melt and quench on the learned potential PET-MAD-S 1.6 (with VASP's single points, to correct its pressure), 6 runs (98 to 103 atoms): 3,793 to 6,126 s each on 4 vCPUs (AMD EPYC, Intel Xeon).", "r²SCAN+rVV10 relaxation in VASP, 6 runs (98 to 103 atoms): 527 to 1,661 s each on 16 vCPUs (AMD EPYC, Intel Xeon).", "r²SCAN response to a field in VASP, 4 runs (98 to 103 atoms): 1,988 to 3,196 s each on 16 vCPUs (AMD EPYC, Intel Xeon).", "r²SCAN+rVV10 force constants in VASP, 4 runs (98 to 103 atoms): 660 to 1,588 s each on 16 vCPUs (AMD EPYC).", "r²SCAN+rVV10 elastic constants in VASP, 6 runs (98 to 103 atoms): 1,283 to 2,270 s each on 16 vCPUs (AMD EPYC, Intel Xeon).", "HSE06 levels in VASP, 4 runs (98 to 103 atoms): 335 to 883 s each on 16 vCPUs (AMD EPYC, Intel Xeon).", "r²SCAN optical spectrum in VASP, 4 runs (98 to 103 atoms): 786 to 1,703 s each on 16 vCPUs (AMD EPYC, Intel Xeon).", "r²SCAN response to a field in VASP (again, by damped steps, as the Born charges had missed their sum rule) (103 atoms): 3,430 s on 16 vCPUs (AMD EPYC)."]}